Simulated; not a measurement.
{"formula": "CaInI2Br", "space_group": "P2_1/m", "property": "one free layer's structure and bands, and the energy to peel it off the crystal", "method": {"name": "r²SCAN+rVV10, with HSE06 for the gap that is marked so", "program": "dft", "known_error": "In our tests its exfoliation energies lay within the wide scatter of measurements for three crystals and 35% under the one measurement for a fourth, the gaps of 11 monolayers were on average a fifth narrower than tunnelling spectra give on a substrate (which itself narrows them), and the ionisation energies of three dichalcogenides were within 0.15 eV of the usual values on a substrate, so that with the narrow gaps their affinities came out 0.4 to 0.6 eV too large, while wide-gap BN's ionisation energy was 1.5 eV too small. Those tests were all without HSE06."}, "notes": ["X lies along the layer's a, and Y along its b.", "The layer's other figures leave out spin–orbit coupling.", "The layer was relaxed with about 14 Å of vacuum between its images, keeping its symmetry, and wasn't tested for distortions or unstable vibrations. Its cell is converged to about 0.3% by its stress, with any steps made between relaxations in fixed cells.", "The space group and the ground state are the bulk crystal's, as are the sizes of the errors in the later notes, though their warnings about the method hold for the layer too.", "The remaining notes are on the crystal's structure and ground state.", "The gap of a halide in r²SCAN+rVV10 is typically 25 to 35% too narrow, by our tests."], "caution": "Some of these results are doubtful; see the notes after them.", "values": {"exfoliation_energy_meV_per_Å2": 11.2, "exfoliation_energy_meV_per_atom": 61, "exfoliation_energy_without_relaxing_the_layer_meV_per_Å2": 14.3, "layer_band_gap_eV": 3.55, "layer_gap_is_direct": null, "layer_least_direct_gap_eV": 3.56, "layer_least_direct_gap_at": "Γ", "layer_band_gap_hse06_eV": 3.96, "layer_band_gap_with_spin_orbit_eV": 3.46, "layer_ionisation_energy_eV": 6.15, "layer_electron_affinity_eV": 2.6, "layer_magnetic_order": "none", "layer_thickness_between_outermost_nuclei_Å": 4.77, "layer_strain_when_freed_percent": {"least": -2.7, "greatest": 0.0}, "layer_spacing_in_the_crystal_Å": 7.12, "shortest_contact_between_layers_Å": 3.86}, "structure": {"free_layer": {"layer_group_in_its_standard_setting": "p2_1/m11", "cell": {"a": 4.443, "b": 11.917, "gamma": 90.0}, "columns": ["element", "x", "y", "height_Å"], "atoms": [["Ca", 0.25, 0.8407, -0.406], ["Ca", 0.75, 0.1593, 0.406], ["In", 0.25, 0.5249, -2.141], ["In", 0.75, 0.4751, 2.141], ["I", 0.75, 0.7581, -2.383], ["I", 0.25, 0.0835, -1.613], ["I", 0.75, 0.9165, 1.613], ["I", 0.25, 0.2419, 2.383], ["Br", 0.75, 0.3819, -0.667], ["Br", 0.25, 0.6181, 0.667]], "relaxed_in": "r²SCAN+rVV10"}, "bulk_crystal": {"cell": {"a": 9.259, "b": 4.564, "c": 9.307, "beta": 100.14}, "sites": [["Ca", "2e", 0.1607, 0.25, 0.1663], ["In", "2e", 0.3126, 0.25, 0.6231], ["I", "2e", 0.81, 0.25, 0.062], ["I", "2e", 0.8958, 0.25, 0.6249], ["Br", "2e", 0.4511, 0.25, 0.3208]], "relaxed_in": "r²SCAN+rVV10", "starting_structure": "a calculated one from the Alexandria database"}}, "ground_state": {"method": "r²SCAN+rVV10", "program": "dft", "energy_above_hull_meV_per_atom": 66, "magnetic_order": "none"}, "notes_on_the_results": {"notes": ["The layer's gap comes out indirect, with its valence top at Γ and its conduction bottom at a point 0.8 of the way from Γ to X, but by under 0.1 eV, too little for the method to settle.", "In HSE06, by the DFT code, at the same positions and without spin–orbit coupling, the layer's gap is 3.96 eV, direct or nearly so. The crystal's gap in HSE06 is 3.55 eV.", "In the DFT code's r²SCAN+rVV10, the layer's gap is 3.46 eV with spin–orbit coupling and 3.55 eV without.", "The shortest contact between the crystal's layers is In–I, which may be partly a chemical bond, unlike those in the van der Waals crystals of our tests."]}, "run_times": {"this_property": ["r²SCAN+rVV10 single point, 14 runs (10 atoms): from 13 s (40 k-points) to 64 s (10 k-points, cell with vacuum) on 4 vCPUs (Intel Xeon), summing to 6.0 min.", "r²SCAN+rVV10 relaxation in a fixed cell, 5 runs (10 atoms, 10 k-points, cell with vacuum): from 8 s to 65 s (both of those: 5 steps) on 16 vCPUs, summing to 1.9 min.", "r²SCAN+rVV10 single point with band energies, 4 runs (10 atoms, 10 k-points, cell with vacuum): from 8 s to 22 s (both of those: bands at 21 k-points) on 16 vCPUs, summing to 51 s.", "HSE06 single point with band energies (10 atoms, 6 k-points, bands at 3 k-points, cell with vacuum): 28 s on 32 vCPUs (Intel Xeon).", "HSE06 single point with band energies (10 atoms, 12 k-points, bands at 6 k-points): 25 s on 16 vCPUs (Intel Xeon).", "r²SCAN+rVV10+SOC single point with band energies (10 atoms, 8 k-points, bands at 14 k-points, cell with vacuum): 32 s on 16 vCPUs (Intel Xeon).", "Together these used 99 vCPU-minutes."]}}